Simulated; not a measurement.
{"formula": "RaMn2Am2O7", "space_group": "I4/mmm", "property": "magnetic ground state among collinear orders", "method": {"name": "r²SCAN+U (U = 1.7 eV on Mn)", "program": "dft", "known_error": "On oxides and halides with a U in our tests, it told rightly whether a magnet has a net moment or is an antiferromagnet in 158 of 184, missed measured ordered moments by 0.3 μB on average, and gave an order to 10 of 11 that really have none."}, "notes": ["The moments are spins alone, and a site's is that within a sphere whose radius is about 0.4 of its atom's shortest bond.", "A label such as O1 counts that element's sites, in the structure's order.", "The values with spin–orbit coupling rest on a further run, with no atom moved and the spins started along c. All the others leave it out.", "Nearly all the compounds of Am and Ra from which the hull is built are copies of like elements' compounds, so a missing competing phase is likelier than usual.", "A partly filled 5f shell has several states in r²SCAN, and a calculation can end in one that is up to 0.1 eV per atom above the lowest, with another gap and another ranking of the magnetic orders. In our tests against measurement, r²SCAN bound trivalent americium too weakly, by about 0.8 eV for each Am atom, and tetravalent by 0.4. So it can make americium divalent where it really isn't.", "The moments on americium are the spins alone, without the orbital moment. In trivalent americium, the usual kind, the orbital moment cancels the spin, so americium may really have no moment.", "r²SCAN puts the filled 5f levels of americium too high and the empty ones too low, which can close a gap."], "caution": "Some of these results are doubtful; see the notes after them.", "values": {"magnetic_order": "antiferromagnetic", "kind_of_order_is_decided_in_this_method": false, "net_moment_μB_per_formula_unit": 0.0, "site_moments_μB": {"Mn": [3.46, -3.46], "Am": [5.38, -5.38], "O1": [0.03, -0.03]}, "with_spin_orbit": {"sizes_of_spin_moments_μB": {"Mn": 3.47, "Am": 5.18}}, "without_it_on_the_same_k_points": {"sizes_of_spin_moments_μB": {"Mn": 3.46, "Am": 5.38}}, "list_of_orders": [{"order": "the ground state's order (spins opposed in all of the Am–Mn pairs at 3.25 Å, all of the Am–Am pairs at 3.92 Å, none at 3.94 Å, none of the Mn–Mn pairs at 4.16 Å and none of the Am–Mn pairs at 4.42 Å)", "energy_meV_per_magnetic_atom": -15.1}, {"order": "Am opposed to Mn (spins opposed in all of the Am–Mn pairs at 3.25 Å, none of the Am–Am pairs at 3.92 Å, none at 3.94 Å, none of the Mn–Mn pairs at 4.16 Å and all of the Am–Mn pairs at 4.42 Å)", "energy_meV_per_magnetic_atom": -8.7}, {"order": "spins opposed in half of the Am–Mn pairs at 3.25 Å, all of the Am–Am pairs at 3.92 Å, none at 3.94 Å, none of the Mn–Mn pairs at 4.16 Å and half of the Am–Mn pairs at 4.42 Å", "energy_meV_per_magnetic_atom": -3.6}, {"order": "parallel spins", "energy_meV_per_magnetic_atom": 0}]}, "structure": {"cell": {"a": 3.94, "c": 20.417}, "sites": [["Ra", "2a", 0, 0, 0], ["Mn", "4e", 0, 0, 0.3979], ["Am", "4e", 0, 0, 0.1822], ["O", "2b", 0, 0, 0.5], ["O", "4e", 0, 0, 0.2944], ["O", "8g", 0, 0.5, 0.1099]], "relaxed_in": "r²SCAN+U (U = 1.7 eV on Mn)", "starting_structure": "a guess, made by putting other elements into another crystal's structure, with its cell estimated from like compounds, by learned potentials and a fit to DFT's volumes"}, "ground_state": {"method": "r²SCAN+U", "program": "dft", "energy_above_hull_meV_per_atom": 77}, "notes_on_the_results": {"notes": ["By their coarse meshes of k-points, the list's energies can be several meV off.", "Another structure of this formula, one built by analogy with a form of BaEu₂Mn₂O₇, in space group Cmcm, lies 14 meV per atom below the crystal.", "Spins are opposed in all of the Am–Mn pairs at 3.23 Å and in half of the Am–Am pairs at 3.93 Å. The spins form alternating (100) layers, 2.0 Å apart. The pairs that O bridges at over 140° are Mn–O–Mn at 3.94 Å (171°) and 4.17 Å (180°), all parallel; Am–O–Mn at 4.40 Å (180°), all parallel; and Am–O–Am at 5.57 Å (161°), all parallel.", "This is the lowest state found from 18 collinear starts. The list's distances and energies, per Mn or Am atom, are from rougher runs with fewer k-points, on the structure relaxed from parallel spins. With the two compared states relaxed and with the full k-points, this state lies 17.4 meV per Mn or Am atom below parallel spins. The list leaves out further states, from +8.0 up.", "The Mn ions lie on a symmetry axis and, by a rough count from the net moment, may have their d level partly filled, and no run started from a Jahn–Teller distortion that alternates from ion to ion. So r²SCAN+U could have missed a gap that needs such a distortion, or an order of the orbitals or charges.", "The electrons with a U may settle in several states, and this is the lowest that a search found in this cell.", "The crystal comes out as a metal with its U, which suits insulators: a U favours moments, and an order of charges or orbitals that would open a gap can be missed.", "Spin–orbit coupling takes the ground state's density of states at the Fermi level from 0.20 to 0.32 per eV per atom."]}}